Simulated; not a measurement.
{"formula": "Cs2Co3F8", "space_group": "C2/m", "property": "effective masses", "method": {"name": "r²SCAN+U without spin–orbit coupling or phonons, as the bare bands' conductivity masses, averaged over each edge's carriers at 300 K", "program": "The DFT code and BoltzTraP2 26.3.1"}, "notes": ["A carrier's mass is the harmonic mean over directions.", "The distance to the next band is the least at one k-point, among the states within 0.1 eV of the edge.", "A density-of-states mass is that of one band with both spins which would hold as many carriers.", "The moments are held in their order, which a real crystal may have lost at 300 K. Another order, even of nearly the same energy, can halve or double a heavy mass.", "Values are capped at 50 mₑ. A heavier mass is only rough, and the interpolation's noise can make it far too light.", "These masses can depend strongly on the U, and with the same U two codes differed by a quarter in one of our tests. Real carriers in such a crystal may hop as small polarons, which are left out.", "Coordinates of k are in the reciprocal axes of the conventional cell.", "The remaining notes are on the crystal's structure and ground state.", "In our tests on five chlorides and bromides, the gap in r²SCAN with a U was up to 1.5 eV too narrow. We have tested no fluoride, whose gap may be several eV too narrow.", "r²SCAN+U can choose the wrong magnetic order, or give one to a crystal that really has none."], "caution": "Some of these results are doubtful; see the notes after them.", "values": {"electron_mass_mₑ": "over 50", "electron_masses_by_direction_mₑ": {"along b": 37, "along c": "over 50", "normal to the bc plane": "over 50"}, "electron_density_of_states_mass_mₑ": 18, "effective_density_of_conduction_states_at_300_K_per_cm3": 1.9e+21, "conduction_bottom_at": "zone-boundary point k = (0.5, 0.5, −0.5)", "distance_to_the_next_conduction_band_of_its_spin_eV": 0.0, "distance_to_the_conduction_bottom_of_the_other_spin_eV": 0.2, "hole_mass_mₑ": 8.8, "hole_masses_by_direction_mₑ": {"at 4° from c": 5.6, "along b": 9.0, "at 4° from the normal to the bc plane": 19}, "hole_density_of_states_mass_mₑ": 4.6, "effective_density_of_valence_states_at_300_K_per_cm3": 2.5e+20, "valence_top_at": "zone-boundary point k = (0, 0, 0.5)", "distance_to_the_next_valence_band_of_its_spin_eV": 0.08, "distance_to_the_valence_top_of_the_other_spin_eV": 0.7}, "structure": {"cell": {"a": 13.778, "b": 6.407, "c": 5.502, "beta": 107.98}, "sites": [["Cs", "4i", 0.2757, 0, 0.8171], ["Co", "2a", 0, 0, 0], ["Co", "4h", 0, 0.254, 0.5], ["F", "4i", 0.0812, 0, 0.4], ["F", "4i", 0.4074, 0, 0.5128], ["F", "8j", 0.0786, 0.2179, 0.8746]], "relaxed_in": "r²SCAN+U (U = 2.3 eV on Co)", "starting_structure": "a calculated one from the Alexandria database"}, "ground_state": {"method": "r²SCAN+U", "program": "dft", "energy_above_hull_meV_per_atom": 44, "magnetic_order": "ferromagnetic", "kind_of_order_is_decided_in_this_method": false}, "notes_on_the_results": {"notes": ["Electrons, whose edge lies at the zone-boundary point k = (0.5, 0.5, −0.5): 36.9 mₑ along b, 79 along c and over 3500 normal to the bc plane, with a harmonic mean of 75. Their density-of-states mass, that of one band with both spins which would hold as many carriers as all their valleys do, is 17.6 mₑ. At the edge's own wavevector, the next band of its spin lies 0.11 eV higher. Among the states within 0.1 eV of the edge, that vertical distance falls to zero. The other spin's edge lies about 0.20 eV higher.", "HSE06 puts the conduction bottom at Γ, so the electrons' masses may differ from these.", "The remaining notes are on the crystal's structure and ground state.", "The magnetic order is undecided, since the lowest states are too close to rank with confidence."], "on_the_method": {"known_error": "We have no test on magnets or on bands as narrow as its electrons' and holes', whose masses depend strongly on the functional and the U, and whose real carriers often hop as small polarons."}}, "run_times": {"this_property": ["r²SCAN+U single point with band energies, 6 runs (13 atoms, 216 k-points, spin-polarised): from 12 s (bands at 1 k-point) to 51 s (bands at 320 k-points) on 16 vCPUs (Intel Xeon), summing to 2.9 min.", "BoltzTraP2, band interpolation and Boltzmann transport (13 atoms, 10 bands, 286 irreducible k-points): 11 s on 4 vCPUs (AMD EPYC).", "Together these used 47 vCPU-minutes."]}}